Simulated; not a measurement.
{"formula": "InGaN2", "space_group": "Pmc2_1", "property": "point defect", "of": {"defect": "Si on Ga's site"}, "method": {"name": "r²SCAN supercell at one k-point, searched from several starting structures in PBEsol, corrected for its size, and set against HSE06's band edges", "program": "VASP 6.6.1, with our DFT code for the band edges and the permittivity, and pydefect 0.10.1 for the correction", "known_error": "Twenty donors' levels were 0.15 eV from measured ones on average, but the seven deeper than 0.1 eV were 0.4 off and the worst 1.4; formation energies were 0.5 eV off for Schottky and Frenkel pairs, nearly all in halides, and a like calculation of neutral oxygen vacancies was 0.8 eV off."}, "notes": ["Charges from +1 to −1 were calculated, in a supercell of 64 atoms whose images lie 10.4 Å apart. There, at one mean-value k-point, away from Γ, VASP relaxed eight defect structures with PBEsol, and then, with r²SCAN, the best at each charge that the defect held. A relaxation stops, often at its first step in the second functional, once it is predicted to gain under 4 meV more in the first or 8 meV in the second, and that gain is counted. One that runs out of steps may have up to 50 meV left. The size correction (after Kumagai and Oba) uses a static permittivity of 11.2 to 12.4 by axis.", "A DX centre isn't ruled out, since the search has missed that deep state of charge −1 in other such donors. Only the nearest neighbours are listed, so longer bonds may be left out."], "caution": "Some of these results are doubtful; see the notes after them.", "structure": {"cell": {"a": 3.344, "b": 5.855, "c": 5.452}, "sites": [["In", "2a", 0, 0.1736, 0], ["Ga", "2b", 0.5, 0.3394, 0.499], ["N", "2a", 0, 0.1838, 0.6014], ["N", "2b", 0.5, 0.3573, 0.1423]], "relaxed_in": "r²SCAN", "starting_structure": "an ordered model of a disordered alloy, made by putting other elements into a structure from the Materials Project or the Crystallography Open Database and relaxing it with the learned potential PET-OMat"}, "values": {"host_band_gap_eV": 1.59, "stable_charges": [1, 0], "transition_levels": [{"charges": "+1/0", "above_valence_band_eV": 1.57, "below_conduction_band_eV": 0.01, "kind": "shallow donor"}], "formation_energy_with_fermi_level_at_valence_band_top_eV": {"+1": -1.62, "0": -0.04}, "formation_energy_with_fermi_level_in_mid_gap_eV": -0.82, "growth_for_these_energies": {"chemical_potentials_from_elements_at_0_K_eV": {"Si": -2.73, "Ga": -1.11}, "in_equilibrium_with": ["the phases into which the crystal would decompose, in its place", "elemental In", "solid GaN from the Materials Project", "solid Si₃N₄ from the Materials Project"]}}, "ground_state": {"method": "r²SCAN", "program": "our DFT code", "energy_above_hull_meV_per_atom": 33, "magnetic_order": "none"}, "notes_on_the_results": {"notes": ["Aligned by the mean electrostatic potential, HSE06's valence-band top lies 0.52 eV below r²SCAN's, and its conduction-band bottom 0.21 eV above r²SCAN's, whose gap is 0.86 eV with the supercell's settings. Unless it is said below, a deep level stays put while those edges move, so its depth changes by that edge's shift.", "The level (+1/0) is shallow: no deeper state of its electron was found by a search that began in PBEsol, and a hydrogen-like model with a calculated band mass of 0.12 free-electron masses binds it by roughly 0.012 eV.", "At a charge of +1, it has 4 N at 1.76 to 1.80 Å, where Ga had 4 N at 1.94 to 1.98 Å.", "By these energies the crystal can't form from N₂ at 1000 K and 1 bar (−1.03 eV for N), so, of the growths that its competing phases allow, the one that needs the least of that gas is taken, whether or not it is the best. These energies put the crystal 33 meV per atom above its competing phases of other formulas, so it is taken as level with them, which narrows the chemical potentials' range or fixes them.", "When neutral it costs about nothing, so it mixes freely with the host.", "The remaining notes are on the crystal's structure and ground state.", "At its size, the gap in r²SCAN is typically 20 to 40% too narrow, by our tests, and can be under half the real one."]}, "run_times": {"this_property": ["Our DFT code, r²SCAN single point (8 atoms, 90 k-points): 5 s on 4 vCPUs (AMD EPYC).", "Our DFT code, HSE06 single point (8 atoms, 160 k-points): 19 s on 16 vCPUs (AMD EPYC).", "Our DFT code, r²SCAN single point with band energies (8 atoms, 250 k-points, bands at 4 k-points): 8 s on 4 vCPUs (AMD EPYC).", "Our DFT code, r²SCAN DFPT Γ-point phonons, permittivity and Born charges with their ground state (8 atoms, 224 k-points, further k-points of its own for the field's response): 33 s on 16 vCPUs (AMD EPYC).", "pydefect, finite-size charge corrections, 7 runs: 3 s each on 4 vCPUs (AMD EPYC), summing to 21 s.", "Its runs, timed or not, include those on the perfect crystal, and any on an element, but not those behind its hull of competing phases."]}}